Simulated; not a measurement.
{"property": "formation energy and charge levels of a defect in a 2D semiconductor or insulator", "host": "monolayer WSSe (Janus 2H)", "formula": "WSSe", "defect": "a vacancy on a site of Se", "symbol": "v_Se", "series": ["Atoms on a site of Se, in monolayer WSSe, with what is put in changing", "Monolayers with a vacancy on the site of an anion, with the host changing"], "method": "Plane-wave PAW DFT in our DFT code, on a free-standing monolayer that repeats only in its plane, with no symmetry and no vibrations. r²SCAN+rVV10 made 55 rough relaxations in a cell of 48 sites at one k-point, from different sites, remade bonds, random moves and net spins, and from the lowest neutral shapes among 120 relaxations in the learned potential PET-MAD and in another. r²SCAN+rVV10 relaxed the lowest few at each charge in the main cell of 108 sites at Γ, and HSE06, which has no dispersion here, relaxed the lowest few of those, and each charge's shape at the next. r²SCAN+rVV10 also tried HSE06's lowest. rev-vdW-DF2 relaxed only r²SCAN+rVV10's lowest, or failing that HSE06's. Each of these three functionals has its own lattice, which is held. Forces were brought under 0.025 eV/Å. The charges from −2 to +2 were tried. The screened hybrid is a single point on HSE06's structure. It is r²SCAN with a share of exact exchange that follows the sheet's calculated screening, from 7% at short range to 100% at long range. Spin–orbit coupling is only in the values that name it, which are single points with any moment along the normal. Each listed charge's lowest state in the main cell was tested by our DFT code's search for lower electronic states. A charged cell is corrected to a lone defect by our own form of the dielectric-slab correction (after Komsa and others, Phys. Rev. X 4, 031044), with r²SCAN+rVV10's static polarisabilities and the far atoms' potentials.", "lab_check_and_known_error": "This kind missed its lab check for levels, sites and ionisation energies, and passed it for the type of doping. The levels were measured by tunnelling in Mo and W dichalcogenides on substrates, while these sheets are free, and are themselves uncertain by 0.1 to 0.35 eV. With spin–orbit shifts added, HSE06's one-electron levels missed 21 measured depths by 0.30 eV on average (14% of the gap, against a mark of 10%), mostly by being shallower, and ordered 87% of clearly different pairs rightly. Its charge transition levels missed 12 by 0.29 eV (15%), the screened hybrid's by 0.27 (14%), and both ordered only 55% rightly. HSE06 had the measured type of doping in 24 of 26 cases, and the site, shape or spin in 10 of 14, some of them measured on thicker crystals, and two hosts' ionisation energies missed by 3% on average. Before doubtful measurements were set aside those were 25 of 29, 10 of 15 and, for three hosts, 6%. No formation energy was checked against a measurement. In r²SCAN+rVV10, and mostly in Mo and W dichalcogenides, a cell about twice as large moved formation energies and levels by 0.02 eV on average (under 1% of the mean energy or gap), though a shallow carrier's can move by 0.2. In that functional VASP repeated 49 formation energies to 0.02 eV on average (0.7% of their mean size), and 99 levels to under 0.01 eV (0.3% of the gap). In 59 cases from across this kind, a search with three times the starts found an HSE06 state that was over 0.1 eV lower (4% of a typical gap) at 10 of 195 charges, by up to 0.85 eV, though at none in a Mo or W dichalcogenide.", "definitions": "A defect counts as named while its guests stay near their sites and no other atom leaves its own by most of a bond. Other defects of the same atoms, such as swaps, weren't searched in full. Charge transition levels are thermodynamic, between the lowest shapes and spins found at each charge, and include the weakly screened energy of charging a sheet in vacuum. Of the band gaps, only the screened hybrid's and G₀W₀'s have that energy too, so a level just beyond another method's edge (a negative depth) can be inside a free sheet's gap. The screened hybrid's depths can be a few tenths of an eV too large, as its gap is mostly wider than G₀W₀'s and lacks spin–orbit coupling. A substrate or a dielectric would narrow the gap, and make donors and acceptors shallower. A carrier spreads over the cell if its mean weight on the outer half of the atoms is over 60% of that on all. A charge that is only such a carrier isn't counted, and a method that doesn't hold a charge has no value for its levels. A defect that is positive at mid-gap acts as a donor, and one that is negative as an acceptor, while a neutral one may still be a deep trap. There two charges are given where a level lies within 0.1 eV, and a neutral defect's spread carrier counts as given up. The screening length is 2π times the in-plane polarisability. One-electron levels are Kohn–Sham eigenvalues above that method's valence band, aligned by the far atoms with no charge correction. They're among the ten bands on either side of the last filled one, less those that spread over the cell. Without spin or spin–orbit coupling each holds two electrons. HSE06's solid reservoirs have r²SCAN+rVV10's cells, which are scaled to its own minimum unless they hold layers, chains or molecules. In a limit that is rich in one of the host's elements, the monolayer sets the other's, and no further compound is considered. A method in which the monolayer is unstable against its elements has no such limits. Heights count from the bent sheet, and nearest atoms are in Å from the defect's middle, with z along the normal. Moments are Hirshfeld's. A small v is a vacancy.", "notes": ["At the charge +2, r²SCAN+rVV10 didn't hold a further hole at the defect.", "At the charge +1, r²SCAN+rVV10 didn't hold a further hole at the defect.", "In r²SCAN+rVV10 the level to the charge -2 lies well inside the conduction band, and isn't listed."], "host_values": {"vacuum": "Energies count from the mean of the two faces' vacuum levels. In HSE06 that of the S face, at positive z, lies 0.74 eV above the Se face's.", "lattice_constants_Å": {"HSE06": [3.222], "r²SCAN+rVV10": [3.234], "rev-vdW-DF2": [3.238]}, "bonds_in_HSE06_Å": {"W–S": [2.41], "W–Se": [2.52]}, "band_gap_eV": {"HSE06": 2.24, "screened hybrid": 2.76, "r²SCAN+rVV10": 1.85, "rev-vdW-DF2": 1.74, "r²SCAN+rVV10 with spin–orbit coupling": 1.58, "G₀W₀ from r²SCAN, on HSE06's structure": 2.54}, "valence_band_from_the_vacuum_eV": {"HSE06": -5.82, "screened hybrid": -6.12, "r²SCAN+rVV10": -5.67, "rev-vdW-DF2": -5.64, "r²SCAN+rVV10 with spin–orbit coupling": -5.43}, "static_screening_length_in_r²SCAN+rVV10_Å": 41.2, "formation_energy_eV_per_formula_unit": {"HSE06": -2.31, "r²SCAN+rVV10": -2.05, "rev-vdW-DF2": -1.95}}, "formation_energy_when_neutral_eV": {"from solid Se (P3_121)": {"HSE06": 2.6, "r²SCAN+rVV10": 2.58, "rev-vdW-DF2": 2.39}}, "charge_with_the_Fermi_level_at_mid_gap": {"HSE06": "0", "screened hybrid": "0", "r²SCAN+rVV10": "0", "rev-vdW-DF2": "0"}, "charges_stable_within_the_gap": {"HSE06": [0, -1], "screened hybrid": [0, -1]}, "charge_transition_levels": [{"transition": "(0/-1)", "from_the_vacuum_eV": {"HSE06": -3.99, "screened hybrid": -4.02, "r²SCAN+rVV10": -4.03, "rev-vdW-DF2": -4.04, "r²SCAN+rVV10 with spin–orbit coupling": -4.02}, "above_the_valence_band_eV": {"HSE06": 1.83, "screened hybrid": 2.09, "r²SCAN+rVV10": 1.64, "rev-vdW-DF2": 1.6, "r²SCAN+rVV10 with spin–orbit coupling": 1.4}, "below_the_conduction_band_eV": {"HSE06": 0.41, "screened hybrid": 0.67, "r²SCAN+rVV10": 0.21, "rev-vdW-DF2": 0.14, "r²SCAN+rVV10 with spin–orbit coupling": 0.18}}], "agreement_of_the_methods": "HSE06, r²SCAN+rVV10 and rev-vdW-DF2 agree on the sign of the formation energy from the elements, and span 0.21 eV, or 8% of the largest. HSE06, screened hybrid, r²SCAN+rVV10 and rev-vdW-DF2 agree on its charge at mid-gap. From the vacuum, the 4 functionals' (0/-1) levels span 0.05 eV, or 2% of HSE06's gap.", "states": [{"charge": 0, "method": "HSE06", "net_spin_μB": 0, "structure": "A site of Se is empty, and around it W–W is 3.02 Å, against 3.22 Å in the perfect sheet.", "one_electron_levels_in_the_gap_eV": {"HSE06": ["1.83 (×2): empty, 69% on W, 16% on S, 15% on Se"], "r²SCAN+rVV10 with spin–orbit coupling": ["1.09 (×2): empty", "1.28 (×2): empty"]}, "nearest_atoms": ["W 1.51 0.87 0.22", "W 0.00 -1.74 0.22", "W -1.51 0.87 0.22", "Se -1.55 2.69 -1.53", "Se 3.10 0.00 -1.53", "Se 1.55 2.69 -1.53", "Se -3.10 0.00 -1.53", "Se -1.55 -2.69 -1.53", "Se 1.55 -2.69 -1.53", "S 0.00 0.00 1.83"]}, {"charge": -1, "method": "HSE06", "net_spin_μB": 1, "structure": "A site of Se is empty, and around it W–W is 2.97, 3.01 and 3.17 Å, against 3.22 Å in the perfect sheet.", "largest_moments_μB": ["W 0.46", "W 0.40", "W -0.06", "W -0.06"], "one_electron_levels_in_the_gap_eV": {"HSE06": ["1.11: up, filled, 69% on W, 16% on S, 15% on Se", "2.20: up, empty, 75% on W, 12% on S, 12% on Se", "2.20: down, empty, 65% on W, 18% on Se, 17% on S"], "r²SCAN+rVV10 with spin–orbit coupling": ["0.94: filled", "1.47: empty", "1.56: empty"]}, "charge_correction_eV": 0.77, "nearest_atoms": ["W 1.47 0.84 0.19", "W 0.07 -1.78 0.24", "W -1.53 0.95 0.26", "Se -1.52 -2.68 -1.51", "Se 1.53 2.68 -1.54", "Se -3.09 0.03 -1.51", "Se 3.09 -0.02 -1.54", "Se -1.56 2.71 -1.53", "Se 1.58 -2.70 -1.54", "S -0.02 -0.01 1.83"]}], "run_times": ["r²SCAN+rVV10 single point in our DFT code (48 atoms): 16 s on 4 vCPUs (AMD EPYC).", "r²SCAN+rVV10 rough relaxations of the search, up to eight in turn, in our DFT code, 15 runs (47 atoms): 30 to 1,152 s each on 4 vCPUs (AMD EPYC, Intel Xeon).", "relaxations with a learned potential, and not DFT (47 atoms): 7 s on one shared H100.", "relaxations with the learned potential PET-MAD, and not DFT (47 atoms): 113 s on 16 vCPUs (AMD EPYC).", "r²SCAN+rVV10 single point in our DFT code, 4 runs (107 to 108 atoms): 33 to 66 s each on 16 vCPUs (AMD EPYC, Intel Xeon).", "r²SCAN+rVV10 relaxation in our DFT code, 7 runs (107 atoms): 51 to 176 s each on 16 vCPUs (AMD EPYC, Intel Xeon).", "HSE06 single point in our DFT code (108 atoms): 14 s on one H200.", "HSE06 relaxation in our DFT code, 2 runs (107 atoms): 12 to 16 s each on one H200.", "HSE06 search for a lower electronic state in our DFT code, 2 runs (107 atoms): 37 to 38 s each on one H200.", "r²SCAN+rVV10 search for a lower electronic state in our DFT code, 2 runs (107 atoms): 435 to 465 s each on 16 vCPUs (AMD EPYC, Intel Xeon).", "screened hybrid single point in our DFT code (108 atoms): 34 s on one H200.", "screened hybrid single point with a search for a lower electronic state in our DFT code, 2 runs (107 atoms): 33 to 87 s each on one H200.", "rev-vdW-DF2 single point in our DFT code (108 atoms): 26 s on 16 vCPUs (AMD EPYC).", "rev-vdW-DF2 relaxation with a search for a lower electronic state in our DFT code, 2 runs (107 atoms): 50 to 152 s each on 16 vCPUs (AMD EPYC).", "r²SCAN+rVV10 spin–orbit single point in our DFT code (108 atoms): 15 s on one H200.", "r²SCAN+rVV10 spin–orbit single point with a search for a lower electronic state in our DFT code, 2 runs (107 atoms): 17 to 32 s each on one H200."]}